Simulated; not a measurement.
{"material": "amorphous SiO₂/largely crystalline HfO₂ with an oxide layer of 75% Nb and 25% Ga", "family": "dipole layers between amorphous silica and largely crystalline hafnia", "design": {"dopant": "Ga", "codopant": "Nb", "share": 75}, "added_cations_1e14_per_cm2": {"Ga": 1.81, "Nb": 5.44}, "method": "Learned potentials made this structure. NEP89 quenched the two films, and PET-MAD relaxed them, and then, with every mass set to 25 u, melted the middle of the stack at 5000 K, held it at 3200 K for 4.5 ps, cooled it to 1400 K in 9 ps and then to 100 K, and relaxed it. r²SCAN at 500 eV (PAW, Γ point, dipole correction) then relaxed it for up to 12 steps, towards 0.12 eV/Å. Atoms tagged 0 stayed where the potentials put them, and those tagged 2 moved as one body. The undoped stacks' and crystalline oxides' values were calculated beforehand in the DFT code, with the same PAW files. A threshold shift is the vacuum step of a blank, which is the same stack with a layer of HfO₂, less this stack's.", "check_against_measurements": "This method missed its check: for six elements, differences between mean shifts were 0.32 V off, where 0.25 was allowed and predicting no change gives 0.44. That supports a large change's direction, and not its size. The other quantities are unchecked. No measured shift was compared for Ga. No measured shift was compared for Nb.", "limits": "There is no silicon channel, gate metal or fixed charge, and the layer was put at the interface by hand. The potentials have no explicit long-range electrostatics. PET-MAD's energies favour large dipoles more than r²SCAN's do, so it probably exaggerates differences between layers. The slab's free faces can set its gap. The melt's height is fixed by an assumed volume for each oxide, which the added thickness mostly repeats.", "note": "This is one small glass. Its step scatters from glass to glass by 0.6 to 1.2 V, depending on the layer, so only the mean of many is a prediction. A state's shares are as the DFT code divides it among the atoms, and another division would give other shares.", "zero_of_the_shifts": "The blank only adds HfO₂ to HfO₂, which should shift nothing, yet its vacuum step lies 0.26 ± 0.05 V from that of the stack with no layer, for an unknown cause. So the zero of these shifts is unsure by about that much, and those from the blank were mostly more negative than the measured ones. This layer's mean shift is negative from the blank and positive from the stack with no layer, so the calculation doesn't show which way it moves a threshold.", "threshold_shift_of_all_cells_V": {"mean": -0.053, "standard_error": 0.064, "cells": 125, "mean_from_the_stack_with_no_layer": 0.201}, "r2SCAN": {"vacuum_step_hafnia_less_silica_eV": -2.217, "slab_gap_eV": 3.264, "highest_filled_state_shares": {"Si": 0.03, "O": 0.96, "Hf": 0.0, "Ga": 0.01, "Nb": 0.0}, "lowest_empty_state_shares": {"Si": 0.01, "O": 0.31, "Hf": 0.05, "Ga": 0.04, "Nb": 0.59}, "threshold_shift_V": 0.691, "largest_force_left_eV_per_angstrom": 0.118, "dopants": {"Ga": {"effective_coordination_number": 3.91, "oxygen_bond_angstrom": 1.838, "share_of_its_oxygens_on_Si": 0.5, "share_of_its_oxygens_on_Hf": 0.25}, "Nb": {"effective_coordination_number": 4.7, "oxygen_bond_angstrom": 1.917, "share_of_its_oxygens_on_Si": 0.44, "share_of_its_oxygens_on_Hf": 0.4}}, "Si_O_Si_bridges": 37, "oxygens_on_one_Si": 22, "O_O_bonds": 0}, "structure_from_the_learned_potentials": {"cell_angstrom": [10.5, 10.5, 30.0], "elements": "Si Si O O Si O Si O Si Si O O O O O O Si O O Si O O Si O O O O O Si O O O O Si O O Si Si O O Si O Si Si O O Si Si O O O O O O Si O O O O O O O Si O O Si O Si Si O O Si O O O Hf Hf O Hf Hf O Hf Hf O O O O O O Hf O O O O O O O O O Hf Hf O O O Hf Hf O O O Hf O O O O Hf O Hf O O Hf Hf O Hf Hf Hf Hf O O O O O Hf O Hf O O O O O Hf O O O Hf O O O Ga O O O O Nb O Nb O O Nb O O O O O Nb O Ga Nb Nb O O", "tags": "10101111000111100010000110110000000110011110001110101001110001100001000111221222111212212211122122212112111212222121112212112121112222112121112211111111111111111111111111", "positions_angstrom": [[10.269, 1.95, 12.797], [3.743, 7.962, 6.447], [0.661, 10.239, 9.503], [6.683, 7.696, 8.342], [8.509, 3.801, 16.604], [1.58, 7.62, 10.07], [5.402, 10.2, 15.587], [2.678, 5.538, 9.411], [7.82, 4.75, 7.5], [2.595, 2.684, 7.776], [5.491, 1.182, 6.613], [3.47, 3.013, 12.765], [4.382, 3.344, 17.802], [7.704, 0.159, 12.903], [5.714, 9.872, 10.785], [7.615, 5.301, 9.018], [2.109, 6.927, 8.756], [10.08, 1.79, 8.612], [6.12, 6.659, 10.744], [6.416, 6.373, 9.226], [4.412, 10.348, 8.575], [3.906, 3.559, 8.095], [4.159, 0.345, 7.039], [2.226, 10.19, 14.339], [4.902, 7.386, 12.895], [9.396, 4.462, 7.336], [3.13, 3.04, 15.383], [4.316, 1.508, 10.8], [6.806, 7.455, 6.73], [1.114, 6.364, 7.624], [6.284, 1.548, 9.11], [2.072, 2.208, 9.212], [2.573, 7.153, 5.595], [4.028, 4.717, 9.216], [5.128, 5.672, 8.563], [0.32, 1.696, 11.274], [9.867, 9.22, 9.738], [6.64, 1.864, 7.544], [7.368, 5.939, 6.474], [7.457, 8.106, 12.422], [10.379, 2.428, 18.466], [2.839, 5.96, 16.393], [1.368, 8.319, 11.514], [9.496, 8.738, 6.802], [3.752, 9.564, 6.147], [1.523, 3.654, 7.103], [4.604, 2.86, 11.617], [0.711, 1.369, 9.7], [4.507, 4.138, 10.64], [0.493, 5.216, 5.407], [9.684, 2.77, 17.033], [6.892, 3.44, 7.267], [8.926, 2.846, 12.789], [9.544, 8.254, 8.363], [1.056, 6.641, 6.032], [10.279, 8.622, 11.268], [8.499, 9.981, 10.035], [1.677, 7.515, 12.981], [3.296, 7.754, 8.011], [2.926, 1.389, 6.886], [8.011, 1.134, 7.147], [0.221, 8.066, 18.666], [2.439, 3.322, 13.94], [10.473, 7.84, 5.85], [5.292, 7.533, 6.114], [9.605, 1.288, 7.118], [10.063, 10.273, 6.737], [5.2, 0.539, 9.826], [0.107, 3.94, 6.399], [7.954, 8.522, 6.26], [10.096, 2.412, 6.01], [6.346, 6.969, 12.303], [3.41, 2.706, 20.484], [5.752, 9.264, 20.906], [1.922, 4.118, 22.776], [8.642, 0.617, 24.158], [7.086, 2.233, 19.066], [4.64, 7.623, 22.583], [3.395, 0.619, 24.168], [6.056, 2.369, 23.057], [5.869, 3.766, 14.772], [3.632, 8.894, 13.254], [9.714, 0.532, 20.486], [9.893, 4.121, 22.572], [0.723, 2.313, 21.028], [9.892, 0.62, 22.576], [4.691, 2.372, 24.534], [5.958, 2.304, 20.845], [4.641, 0.623, 22.58], [0.809, 5.869, 23.058], [8.4, 6.402, 20.092], [3.17, 7.895, 18.429], [6.498, 4.281, 19.22], [9.89, 7.62, 22.573], [1.921, 7.621, 22.778], [5.706, 7.642, 18.896], [9.939, 2.372, 24.532], [7.499, 9.37, 24.582], [7.498, 5.865, 24.587], [7.04, 9.352, 19.294], [6.056, 9.369, 23.06], [8.174, 0.504, 19.04], [7.103, 3.01, 17.105], [2.248, 2.37, 24.593], [9.935, 7.484, 20.467], [1.754, 9.534, 18.906], [3.308, 7.867, 15.087], [2.25, 9.37, 24.592], [3.251, 9.453, 20.402], [3.394, 7.619, 24.17], [7.171, 0.619, 22.766], [4.641, 4.127, 22.582], [1.921, 0.619, 22.78], [8.47, 3.988, 15.031], [0.808, 2.369, 23.061], [8.605, 9.194, 20.594], [7.202, 6.126, 18.607], [1.135, 3.447, 18.625], [9.94, 9.366, 24.532], [8.645, 7.616, 24.159], [1.7, 4.026, 20.436], [7.498, 2.367, 24.581], [4.279, 0.763, 20.379], [4.377, 7.604, 20.421], [0.807, 9.368, 23.061], [9.765, 8.317, 16.787], [7.171, 4.119, 22.767], [8.483, 5.234, 17.353], [1.969, 4.888, 13.961], [1.272, 9.398, 16.797], [7.168, 7.617, 22.774], [3.394, 4.119, 24.169], [9.94, 5.867, 24.529], [8.644, 4.117, 24.157], [5.685, 6.036, 20.983], [8.066, 8.104, 17.921], [4.691, 5.87, 24.544], [9.587, 10.251, 16.12], [2.248, 5.87, 24.589], [4.881, 4.214, 20.47], [9.11, 2.625, 19.545], [0.707, 5.854, 20.905], [4.693, 9.372, 24.538], [6.054, 5.867, 23.065], [2.533, 9.426, 11.679], [1.05, 2.489, 13.712], [1.457, 1.623, 16.522], [7.382, 9.623, 11.398], [10.056, 0.586, 13.823], [6.097, 2.888, 12.282], [5.17, 8.861, 16.484], [4.53, 0.894, 16.28], [7.262, 3.815, 13.485], [4.986, 10.073, 14.057], [3.303, 2.0, 17.053], [6.962, 0.131, 15.681], [7.0, 5.562, 12.935], [1.858, 6.553, 14.796], [3.004, 0.759, 18.571], [3.316, 5.427, 20.137], [5.724, 0.586, 18.964], [0.323, 0.831, 18.783], [0.638, 9.512, 20.769], [0.925, 0.262, 15.42], [8.582, 8.284, 14.977], [5.559, 4.06, 16.519], [4.132, 7.275, 16.913], [8.328, 10.026, 14.496], [5.524, 5.878, 17.0], [0.309, 6.937, 15.67]]}, "structure_after_r2SCAN": {"cell_angstrom": [10.5, 10.5, 30.0], "elements": "Si Si O O Si O Si O Si Si O O O O O O Si O O Si O O Si O O O O O Si O O O O Si O O Si Si O O Si O Si Si O O Si Si O O O O O O Si O O O O O O O Si O O Si O Si Si O O Si O O O Hf Hf O Hf Hf O Hf Hf O O O O O O Hf O O O O O O O O O Hf Hf O O O Hf Hf O O O Hf O O O O Hf O Hf O O Hf Hf O Hf Hf Hf Hf O O O O O Hf O Hf O O O O O Hf O O O Hf O O O Ga O O O O Nb O Nb O O Nb O O O O O Nb O Ga Nb Nb O O", "tags": "10101111000111100010000110110000000110011110001110101001110001100001000111221222111212212211122122212112111212222121112212112121112222112121112211111111111111111111111111", "positions_angstrom": [[10.305, 2.088, 12.664], [3.743, 7.962, 6.447], [0.692, 10.243, 9.443], [6.683, 7.696, 8.342], [8.62, 4.101, 16.356], [1.552, 7.637, 10.043], [5.486, 10.48, 15.338], [2.681, 5.545, 9.425], [7.82, 4.75, 7.5], [2.595, 2.684, 7.776], [5.491, 1.182, 6.613], [3.466, 3.079, 12.675], [4.5, 3.64, 17.603], [7.772, 0.377, 12.711], [5.672, 9.909, 10.805], [7.615, 5.301, 9.018], [2.109, 6.927, 8.756], [10.08, 1.79, 8.612], [6.125, 6.791, 10.713], [6.416, 6.373, 9.226], [4.412, 10.348, 8.575], [3.906, 3.559, 8.095], [4.159, 0.345, 7.039], [2.279, 10.392, 14.139], [4.974, 7.519, 12.898], [9.396, 4.462, 7.336], [3.195, 3.333, 15.227], [4.299, 1.546, 10.77], [6.806, 7.455, 6.73], [1.114, 6.364, 7.624], [6.284, 1.548, 9.11], [2.072, 2.208, 9.212], [2.573, 7.153, 5.595], [4.028, 4.717, 9.216], [5.128, 5.672, 8.563], [0.385, 1.754, 11.2], [9.876, 9.255, 9.69], [6.64, 1.864, 7.544], [7.368, 5.939, 6.474], [7.483, 8.295, 12.394], [10.483, 2.742, 18.183], [3.031, 6.144, 16.191], [1.391, 8.429, 11.429], [9.496, 8.738, 6.802], [3.752, 9.564, 6.147], [1.523, 3.654, 7.103], [4.634, 2.892, 11.575], [0.734, 1.366, 9.653], [4.556, 4.18, 10.625], [0.493, 5.216, 5.407], [9.807, 3.066, 16.742], [6.892, 3.44, 7.267], [8.99, 3.003, 12.621], [9.544, 8.254, 8.363], [1.056, 6.641, 6.032], [10.293, 8.722, 11.238], [8.521, 10.056, 9.935], [1.741, 7.673, 12.891], [3.296, 7.754, 8.011], [2.926, 1.389, 6.886], [8.011, 1.134, 7.147], [0.33, 8.358, 18.444], [2.443, 3.51, 13.804], [10.473, 7.84, 5.85], [5.292, 7.533, 6.114], [9.605, 1.288, 7.118], [10.063, 10.273, 6.737], [5.176, 0.563, 9.812], [0.107, 3.94, 6.399], [7.954, 8.522, 6.26], [10.096, 2.412, 6.01], [6.401, 7.123, 12.252], [3.492, 3.064, 20.221], [5.84, 9.618, 20.62], [1.993, 4.486, 22.489], [8.713, 0.985, 23.87], [7.172, 2.572, 18.808], [4.712, 7.991, 22.295], [3.466, 0.988, 23.88], [6.127, 2.737, 22.77], [5.938, 3.973, 14.587], [3.714, 9.082, 13.079], [9.792, 0.865, 20.21], [9.964, 4.49, 22.284], [0.799, 2.687, 20.741], [9.963, 0.988, 22.288], [4.762, 2.741, 24.246], [6.036, 2.661, 20.576], [4.712, 0.991, 22.292], [0.88, 6.238, 22.77], [8.484, 6.706, 19.83], [3.231, 8.184, 18.183], [6.598, 4.624, 18.954], [9.961, 7.989, 22.285], [1.992, 7.989, 22.49], [5.764, 7.956, 18.607], [10.01, 2.74, 24.244], [7.57, 9.738, 24.294], [7.57, 6.233, 24.299], [7.127, 9.684, 19.02], [6.127, 9.738, 22.772], [8.247, 0.838, 18.803], [7.223, 3.312, 16.865], [2.32, 2.738, 24.306], [9.997, 7.807, 20.201], [1.839, 9.842, 18.66], [3.346, 8.113, 14.939], [2.321, 9.738, 24.305], [3.345, 9.766, 20.142], [3.465, 7.988, 23.882], [7.242, 0.987, 22.479], [4.712, 4.495, 22.295], [1.992, 0.988, 22.492], [8.559, 4.266, 14.786], [0.88, 2.737, 22.774], [8.69, 9.52, 20.312], [7.302, 6.457, 18.327], [1.219, 3.784, 18.346], [10.012, 9.734, 24.245], [8.716, 7.984, 23.871], [1.785, 4.377, 20.144], [7.569, 2.735, 24.293], [4.373, 1.092, 20.103], [4.446, 7.92, 20.14], [0.879, 9.737, 22.773], [9.886, 8.559, 16.562], [7.242, 4.488, 22.48], [8.601, 5.531, 17.111], [1.962, 5.057, 13.771], [1.333, 9.681, 16.578], [7.239, 7.985, 22.486], [3.465, 4.487, 23.881], [10.011, 6.235, 24.242], [8.715, 4.485, 23.869], [5.774, 6.38, 20.705], [8.16, 8.416, 17.68], [4.762, 6.238, 24.256], [9.653, 10.477, 15.878], [2.319, 6.238, 24.301], [4.966, 4.561, 20.176], [9.199, 2.962, 19.243], [0.792, 6.208, 20.63], [4.764, 9.74, 24.251], [6.125, 6.235, 22.778], [2.574, 9.528, 11.512], [1.067, 2.612, 13.652], [1.588, 1.855, 16.337], [7.392, 9.765, 11.291], [10.112, 0.709, 13.612], [6.131, 2.916, 12.212], [5.24, 9.144, 16.237], [4.679, 1.2, 16.058], [7.32, 3.958, 13.298], [5.013, 10.352, 13.824], [3.418, 2.284, 16.837], [7.068, 0.298, 15.427], [7.104, 5.713, 12.782], [1.958, 6.72, 14.66], [3.091, 1.068, 18.362], [3.413, 5.801, 19.85], [5.808, 0.935, 18.688], [0.405, 1.15, 18.522], [0.72, 9.865, 20.507], [0.996, 0.541, 15.185], [8.738, 8.414, 14.801], [5.655, 4.36, 16.31], [4.244, 7.56, 16.704], [8.428, 10.14, 14.255], [5.663, 6.179, 16.741], [0.442, 7.096, 15.564]]}, "run_times": ["melt and quench of 2 cells with the learned potential PET-MAD, 64 runs (170 atoms): 2,083 to 6,668 s each on 4 vCPUs (AMD EPYC, Intel Xeon).", "r²SCAN relaxation, 128 runs (170 atoms): 102 to 1,479 s each on 16 vCPUs (AMD EPYC, Intel Xeon).", "HSE06 single point, 4 runs (170 atoms): 487 to 857 s each on 16 vCPUs (AMD EPYC, Intel Xeon)."]}